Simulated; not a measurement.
{"formula": "BaF2", "space_group": "Fm-3m", "property": "the elastic constants, and the bulk, shear and Young's moduli", "method": {"name": "small strains, starting from the crystal as relaxed in BEEF-vdW", "program": "VASP 6.6.1", "run_in": "BEEF-vdW", "as_run": ["VASP strained the relaxed crystal, in BEEF-vdW."], "in_general": "The cell is strained slightly along each independent direction, its atoms are relaxed, and the elastic constants are read from the stresses, in the ground state's own method and magnetic order. The moduli are Hill's means for a dense polycrystal at 0 K. They say how a perfect crystal gives at first, and nothing of when it yields or breaks. Our DFT code, VASP or ABINIT gives the forces and stresses, and our own scripts fit the constants to them. Outside our DFT code they also relax the atoms, and they correct VASP's stress for its cutoff."}, "notes": ["VASP strained the relaxed crystal, in BEEF-vdW."], "values": {"bulk_modulus_in_GPa": 49, "shear_modulus_in_GPa": 23, "Young's_modulus_in_GPa": 59}, "structure": {"cell": {"a": 6.312}, "sites": [["Ba", "4a", 0, 0, 0], ["F", "8c", 0.25, 0.25, 0.25]], "relaxed_in": "BEEF-vdW", "starting_structure": "a measured one from the Crystallography Open Database"}, "notes_on_the_results": {"notes": ["Elastic constants in GPa (atoms relaxed under strains of about 1%): C₁₁ = 81.7, C₁₂ = 32.3, C₄₄ = 21.6.", "A polycrystal, by Hill's mean: bulk modulus 48.8 GPa, shear modulus 22.8 GPa, Young's modulus 59.2 GPa, Poisson's ratio 0.30."]}, "run_times": {"this_calculation": ["The learned potential PET-OMat, finite-difference Hessian to precondition DFT's relaxation, 2 runs (3 atoms): 9 to 15 s each on 4 vCPUs (AMD EPYC).", "VASP, BEEF-vdW relaxation in a fixed cell for the elastic constants, 2 runs (3 atoms, 7×7×7 k-mesh, 2 steps): 43 to 47 s each on 16 vCPUs.", "Together these used 26 vCPU-minutes."]}}